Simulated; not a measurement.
{"formula": "Li4RuSiO6", "space_group": "C2", "property": "relaxed structure and formation energy", "method": {"name": "r²SCAN", "program": "dft", "known_error": "On oxides and halides in our tests, it missed measured formation enthalpies by 0.07 eV per atom and volumes by 1% on average. Its competing phases and elements may have used any of our builds. Put on one zero, their energies agreed within 0.13 meV per atom in nine of ten, but about one magnetic run in fifty ended in another state."}, "notes": ["A learned potential took the relaxation's first steps, and DFT finished it. No distortion of lower symmetry was looked for, except any that an order of spins or orbitals brings, so the crystal may be unstable against one.", "The hull is built from a list of measured and predicted phases of these elements, in the same method. Most of those were relaxed by a learned potential and then loosely by DFT, which in a few left the potential's cell as it was.", "In our tests the cohesive energies of 22 transition metals missed by 0.4 eV per atom on average, and a compound carries its elements' errors in proportion.", "A label such as Li1 counts that element's sites, in the structure's order.", "The formation energy is relative to bcc Li, hcp Ru, diamond Si and O₂ molecules.", "Our list of phases has no other structure of this formula, so none was compared.", "The calculation leaves out spin–orbit coupling, which is strong on Ru, and can change or remove the moments, and with them the order and any gap.", "r²SCAN can choose the wrong magnetic order, or give one to a crystal that really has none."], "caution": "Some of these results are doubtful; see the notes after them.", "structure": {"cell": {"a": 4.973, "b": 8.613, "c": 4.993, "beta": 109.73}, "sites": [["Li", "2a", 0, 0, 0], ["Li", "2a", 0, 0.3273, 0], ["Li", "2a", 0, 0.6552, 0], ["Li", "2b", 0, 0.1624, 0.5], ["Ru", "2b", 0, 0.8289, 0.5], ["Si", "2b", 0, 0.4949, 0.5], ["O", "4c", 0.2131, 0.647, 0.7222], ["O", "4c", 0.2237, 0.4894, 0.284], ["O", "4c", 0.2322, 0.35, 0.721]], "relaxed_in": "r²SCAN", "before_relaxation": {"source": "a calculated one from the Open Quantum Materials Database", "space_group": "C2", "cell": {"a": 4.981, "b": 8.61, "c": 4.978, "beta": 109.93}, "sites": [["Li", "2a", 0, 0, 0], ["Li", "2a", 0, 0.3226, 0], ["Li", "2a", 0, 0.6597, 0], ["Li", "2b", 0, 0.1616, 0.5], ["Ru", "2b", 0, 0.8285, 0.5], ["Si", "2b", 0, 0.4941, 0.5], ["O", "4c", 0.2183, 0.6464, 0.7253], ["O", "4c", 0.2236, 0.4904, 0.2812], ["O", "4c", 0.2316, 0.3472, 0.7244]]}}, "values": {"formation_energy_eV_per_atom": -2.171, "energy_above_hull_meV_per_atom": 55, "cohesive_energy_eV_per_atom": 5.03, "band_gap_eV": 0.4, "gap_is_direct": false, "least_direct_gap_eV": 0.51, "density_g_per_cm3": 4.17, "volume_Å3_per_atom": 8.39, "magnetic_order": "ferromagnetic", "kind_of_order_is_decided_in_this_method": false, "net_moment_μB_per_formula_unit": 2.0, "dimensions_of_bonding": 3, "is_polar": true, "nearest_neighbours_Å": {"Si–O": 1.79, "Ru–O": 1.99, "Li–O": 2.01}, "neighbours": {"Li1, Li2 and Li3": "6 O at 2.01 to 2.30 Å [LiO₆ octahedron, uneven bonds, angles 77 to 104°]", "Li4": "6 O (4 at 2.07 and 2 at 2.09 Å) [LiO₆ octahedron, angles 77 to 98°]", "Ru": "6 O (2 at 1.99 and 4 at 2.00 Å) [RuO₆ octahedron, angles 77 to 96°]", "Si": "6 O (2 at 1.79, 2 at 1.80 and 2 at 1.81 Å) [SiO₆ octahedron]", "O1, O2 and O3": "1 Si at 1.79 to 1.81 Å, 1 Ru at 1.99 to 2.00 Å and 4 Li at 2.01 to 2.30 Å"}, "shortest_distances_of_other_pairs_Å": {"Li–Li": 2.82, "Li–Si": 2.85, "Li–Ru": 2.87, "Ru–Si": 2.87}, "lowest_mixture_of_other_formulas": [{"formula": "Li2RuO3", "space_group": "C2/m", "share_of_atoms": 0.5, "formation_energy_eV_per_atom": -1.718, "structure_is_from": "OQMD"}, {"formula": "Li2SiO3", "space_group": "Cmc2_1", "share_of_atoms": 0.5, "formation_energy_eV_per_atom": -2.734, "structure_is_from": "the Materials Project"}], "energy_above_that_mixture_meV_per_atom": 55}, "notes_on_the_results": {"notes": ["Through their 6 O, Li1 to Li3 each share edges with 8 Li, 2 Ru and 2 Si, and corners with 2 Li (Li–O–Li 166 to 168°), 2 Ru and 2 Si. Through its 6 O, Li4 shares edges with 6 Li, 3 Ru and 3 Si, and corners with 6 Li (Li–O–Li 166 to 168°). Through its 6 O, Ru shares edges with 9 Li and 3 Si, and corners with 6 Li. Through its 6 O, Si shares edges with 9 Li and 3 Ru, and corners with 6 Li.", "The magnetic order is undecided, since the lowest states are too close to rank with confidence.", "The gap depends on the order: in r²SCAN and on the same k-points, another state, with opposed spins and no net moment, has a gap that is 0.14 eV wider.", "The band gap is indirect, from a point near k = (0.6, 0, 0.03) to a point near k = (0.65, 0.02, −0.4). Both edges of the gap belong to the minority spin. The least direct gap within one spin lies at a point near k = (0.68, 0, −0.41). Here k is in the reciprocal axes of the conventional cell.", "Without a U, the gap in r²SCAN of a compound with moments on an open d shell can be several times too narrow."]}, "run_times": {"relaxation_and_ground_state": ["The learned potential PET-MAD, first guess at the structure, which DFT may not use (12 atoms): 9 s on 4 vCPUs (Intel Xeon).", "r²SCAN single point, 6 runs (12 atoms): from 15 s (192 k-points, light settings) to 26 s (192 k-points, spin-polarised, light settings) on 4 vCPUs (Intel Xeon), summing to 2.3 min.", "r²SCAN single point, 10 runs (spin-polarised): from 12 s (24 atoms, 96 k-points, light settings) to 1.8 min (48 atoms, 128 k-points) on 16 vCPUs (Intel Xeon), summing to 5.3 min.", "r²SCAN relaxation (12 atoms, 192 k-points, spin-polarised, 7 steps): 25 s on 16 vCPUs (Intel Xeon).", "r²SCAN single point with band energies, 3 runs (12 atoms, 8×8×8 k-mesh, spin-polarised): from 20 s (bands at 67 k-points) to 26 s (bands at 356 k-points) on 16 vCPUs (Intel Xeon), summing to 67 s.", "Together these used 2.0 vCPU-hours."]}}